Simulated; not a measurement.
{"formula": "TaNb6Sn", "space_group": "Pm-3", "property": "optical response and colour of a metal", "method": {"name": "r²SCAN", "program": "dft", "known_error": "In our tests on 21 metals, its reflectance near 633 nm missed the measured one by 4 percentage points in the median, but by 19 to 28 in copper, TiN and AuAl₂, and in an earlier test by 38 in VN."}, "notes": ["The spectrum is that of independent particles, without local fields or spin–orbit coupling. The free electrons' damping isn't calculated, but taken as 0.1 eV. The transitions between bands are smeared by 0.1 eV, and their lifetimes, which would smooth peaks and dips, are left out.", "A reflectance is a flat surface's at normal incidence, and the colour is that of its mirror reflection in daylight. They and ε are means over polarisations. The film is free-standing and has that mean ε, and the sunlight is AM1.5G. The sphere is far smaller than the wavelength, and a value for a range is a mean over photon energy.", "The lowest plasmon is taken as the first energy at which ε₁ rises through zero with an ε₂ under 2, or under 5 if that zero is sharp. The strongest peak of energy loss can lie far higher. Over 8 eV ε₁ often grazes zero, so the plasmon can be many eV wide, and another zero could have counted. Its energy hasn't been tested against measurement."], "values": {"unscreened_plasma_energy_of_free_electrons_eV": 2.75, "lowest_plasmon_eV": 20.26, "interband_onset_eV": null, "reflectance_percent": {"450 nm": 58, "550 nm": 60, "633 nm": 61, "650 nm": 61}, "permittivity_at_633_nm": {"ε1": -3.9, "ε2": 27}, "interband_ε2": {"0.5 eV": 131, "0.75 eV": 92, "1 eV": 66, "1.25 eV": 56, "1.5 eV": 41, "2 eV": 26, "3 eV": 17, "5 eV": 11}, "plasmonic_quality_−ε1/ε2_at_633_nm": 0.15, "colour_CIELAB": {"L*": 82, "a*": 0, "b*": 2, "C*": 2}, "sunlight_absorbed_by_an_opaque_piece_percent": 34, "daylight_through_a_10_nm_film_percent": 17, "absorption_of_a_small_sphere_in_water_um2_per_um3": {"400 to 700 nm": 12, "700 to 1350 nm": 3.2}, "mean_interband_ε2_from_800_to_2500_nm": 73}, "structure": {"cell": {"a": 5.288}, "sites": [["Ta", "1a", 0, 0, 0], ["Nb", "6f", 0.2426, 0, 0.5], ["Sn", "1b", 0.5, 0.5, 0.5]], "relaxed_in": "r²SCAN", "starting_structure": "a calculated one from the Open Quantum Materials Database"}, "ground_state": {"method": "r²SCAN", "program": "dft", "energy_above_hull_meV_per_atom": 0, "magnetic_order": "none"}, "notes_on_the_results": {"notes": ["The mean ε₁ first rises through zero at 0.15 eV, but with an ε₂ of 330 that is too damped to count as a plasmon. The lowest zero that is sharp, or has little loss, is the plasmon at 20.26 eV.", "The mean ε₂ of the transitions between bands is already over 1 at 0.3 eV, the lowest energy that is looked at, so no onset is given. A clear window, in which it stays under 1 just above the plasmon, is looked for only where the plasmon lies under 5 eV.", "The absorption of a small sphere of it in water has no strong, clear peak between 0.5 and 5 eV, but rises to 48 μm² per μm³ by 5 eV. The sphere's plasmon needs ε₁ near −3.5 and a small ε₂."]}, "run_times": {"this_property": ["r²SCAN single point with independent-particle optics (8 atoms, 432 k-points, 79 empty bands): 8.6 min on 4 vCPUs (AMD EPYC)."]}}